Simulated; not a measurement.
{"formula": "Ba2PtIrO6", "space_group": "C2/m", "property": "magnetic ground state among collinear orders", "method": {"name": "r²SCAN", "program": "dft", "known_error": "On insulators without a U in our tests, it told rightly whether a magnet has a net moment or is an antiferromagnet in 124 of 135, missed measured ordered moments by 0.4 μB on average, and gave an order to 9 of 22 that really have none. Its competing phases and elements may have used any of our builds. Put on one zero, their energies agreed within 0.13 meV per atom in nine of ten, but about one magnetic run in fifty ended in another state."}, "notes": ["The moments are spins alone, and a site's is that within a sphere whose radius is about 0.4 of its atom's shortest bond. That holds only a third to three quarters of a 4d or 5d ion's spin.", "A label such as O1 counts that element's sites, in the structure's order.", "The values with spin–orbit coupling rest on a further run, with no atom moved and the spins started along c. All the others leave it out.", "The ground state's two gaps alone don't show whether spin–orbit coupling has inverted the bands.", "With spin–orbit coupling a gap in r²SCAN is usually too narrow, unless the bands are inverted, so it needn't be nearer the real one than the gap without.", "The magnetic orders were compared without spin–orbit coupling, which is strong on Ir, and can change which is lowest."], "caution": "Some of these results are doubtful; see the notes after them.", "structure": {"cell": {"a": 11.151, "b": 5.462, "c": 5.115, "beta": 108.01}, "sites": [["Ba", "4i", 0.2276, 0, 0.7158], ["Pt", "2a", 0, 0, 0], ["Ir", "2d", 0, 0.5, 0.5], ["O", "4i", 0.3319, 0, 0.254], ["O", "8j", 0.0631, 0.2489, 0.296]], "relaxed_in": "r²SCAN", "starting_structure": "a calculated one from the Alexandria database"}, "values": {"magnetic_order": "antiferromagnetic", "kind_of_order_is_decided_in_this_method": true, "net_moment_μB_per_formula_unit": 0.0, "site_moments_μB": {"Ir": [0.95, -0.95], "O1": [0.28, -0.28], "O2": [0.11, -0.11]}, "with_spin_orbit": {"sizes_of_spin_moments_μB": {"Ir": 0.87, "O": {"from": 0.1, "to": 0.26}}}, "without_it_on_the_same_k_points": {"sizes_of_spin_moments_μB": {"Ir": 0.95, "O": {"from": 0.11, "to": 0.28}}}, "list_of_orders": [{"order": "the ground state's order (spins opposed in all of the Ir–Ir pairs at 5.11 Å, none at 5.46 Å and none at 6.21 Å)", "energy_meV_per_magnetic_atom": -16.5}, {"order": "spins opposed in all of the Ir–Ir pairs at 5.11 Å, none at 5.46 Å and all at 6.21 Å", "energy_meV_per_magnetic_atom": -12.8}, {"order": "spins opposed in none of the Ir–Ir pairs at 5.11 Å, none at 5.46 Å and all at 6.21 Å", "energy_meV_per_magnetic_atom": -8.0}, {"order": "parallel spins", "energy_meV_per_magnetic_atom": 0}]}, "ground_state": {"method": "r²SCAN", "program": "dft", "energy_above_hull_meV_per_atom": 51}, "notes_on_the_results": {"notes": ["By their coarse meshes of k-points, the list's energies can be several meV off.", "The crystal's relaxation began in space group I4/m with 10 atoms in the primitive cell, and didn't keep that symmetry.", "Spins are opposed in all of the Ir–Ir pairs at 5.11 Å and in none at 5.46 Å. The spins form alternating (001) layers, 4.9 Å apart.", "This is the lowest state found from 26 collinear starts. The list's distances and energies, per Ir, are from rougher runs with fewer k-points, on one structure close to the final one. With the two compared states relaxed and with the full k-points, this state lies 14.1 meV per Ir below parallel spins. The list leaves out further states.", "Parallel spins gain 361 meV per Ir on leaving the crystal's symmetry, under which the electrons share a degenerate level's orbitals equally. That comes from filling some of those orbitals rather than others, together with the distortion, and mostly from the filling if the atoms hardly move. The comparison of the orders allows for it.", "Without a U, the gap in r²SCAN of a compound with moments on an open d shell can be several times too narrow."]}}